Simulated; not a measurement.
{"material": "amorphous SiO₂/largely crystalline HfO₂ with an oxide layer of 75% Ga and 25% Pr", "family": "dipole layers between amorphous silica and largely crystalline hafnia", "design": {"dopant": "Ga", "codopant": "Pr", "share": 25}, "added_cations_1e14_per_cm2": {"Ga": 5.44, "Pr": 1.81}, "method": "Learned potentials made this structure. NEP89 quenched the two films, and PET-MAD relaxed them, and then, with every mass set to 25 u, melted the middle of the stack at 5000 K, held it at 3200 K for 4.5 ps, cooled it to 1400 K in 9 ps and then to 100 K, and relaxed it. r²SCAN in our DFT code at 500 eV (PAW, Γ point, dipole correction) then relaxed it for up to 12 steps, towards 0.12 eV/Å. Atoms tagged 0 stayed where the potentials put them, and those tagged 2 moved as one body. The undoped stacks' and crystalline oxides' values were calculated beforehand in our DFT code, with the same PAW files. A threshold shift is the vacuum step of a blank, which is the same stack with a layer of HfO₂, less this stack's. The learned potential is poor for open 4f shells, so it melted La in place of Pr, and only the DFT relaxation tells the two apart. There Pr is trivalent, with its 4f electrons held in the core, so their levels are left out of the gap.", "check_against_measurements": "This method missed its check: for six elements, differences between mean shifts were 0.32 V off, where 0.25 was allowed and predicting no change gives 0.44. That supports a large change's direction, and not its size. The other quantities are unchecked. No measured shift was compared for Ga. No measured shift was compared for Pr.", "limits": "There is no silicon channel, gate metal or fixed charge, and the layer was put at the interface by hand. The potentials have no explicit long-range electrostatics. PET-MAD's energies favour large dipoles more than r²SCAN's do, so it probably exaggerates differences between layers. The slab's free faces can set its gap. The melt's height is fixed by an assumed volume for each oxide, which the added thickness mostly repeats.", "note": "This is one small glass. Its step scatters from glass to glass by 0.6 to 1.2 V, depending on the layer, so only the mean of many is a prediction. A state's shares are as our DFT code divides it among the atoms, and another division would give other shares.", "caution": "Some of these results are doubtful; see the notes after them.", "zero_of_the_shifts": "The blank only adds HfO₂ to HfO₂, which should shift nothing, yet its vacuum step lies 0.26 ± 0.05 V from that of the stack with no layer, for an unknown cause. So the zero of these shifts is unsure by about that much, and those from the blank were mostly more negative than the measured ones. This layer's mean shift is negative from the blank and positive from the stack with no layer, so the calculation doesn't show which way it moves a threshold.", "threshold_shift_of_all_cells_V": {"mean": -0.034, "standard_error": 0.068, "cells": 127, "mean_from_the_stack_with_no_layer": 0.227}, "r2SCAN": {"vacuum_step_hafnia_less_silica_eV": -0.6, "slab_gap_eV": 3.759, "highest_filled_state_shares": {"O": 0.95, "Si": 0.0, "Hf": 0.05, "Ga": 0.0, "Pr": 0.0}, "lowest_empty_state_shares": {"O": 0.58, "Si": 0.04, "Hf": 0.09, "Ga": 0.16, "Pr": 0.12}, "threshold_shift_V": -0.696, "largest_force_left_eV_per_angstrom": 0.101, "dopants": {"Ga": {"effective_coordination_number": 4.24, "oxygen_bond_angstrom": 1.882, "share_of_its_oxygens_on_Si": 0.4, "share_of_its_oxygens_on_Hf": 0.64}, "Pr": {"effective_coordination_number": 4.76, "oxygen_bond_angstrom": 2.417, "share_of_its_oxygens_on_Si": 0.42, "share_of_its_oxygens_on_Hf": 0.58}}, "Si_O_Si_bridges": 42, "oxygens_on_one_Si": 12, "O_O_bonds": 0}, "structure_from_the_learned_potentials": {"cell_angstrom": [10.5, 10.5, 29.0], "elements": "O O Si O O O O Si O O O Si O O O Si O Si Si O O O O O O O Si O Si Si O O O Si O O Si O Si O Si O O O O Si O O Si O Si O O O O Si O O Si O O Si Si O O Si Si O Si Si O O O O Hf O O O O O O O O O Hf Hf O Hf Hf O O Hf O Hf O O O Hf O Hf Hf O O O O O O Hf Hf O O O Hf Hf O O Hf O Hf O O Hf O O O Hf O O O O Hf Hf O Hf O O O Hf O O O O Hf Hf O Ga O O Pr O Ga Ga O O O O Ga Ga O Ga O O Pr O", "tags": "10001001100001100100101100100110101011111001100111110011100001001111001122121112221222121112211211212121222122111212121122221221111222112111212111111111111111111111", "positions_angstrom": [[6.388, 9.144, 9.996], [10.329, 9.98, 5.525], [3.38, 1.358, 6.228], [6.757, 5.049, 8.422], [0.615, 9.576, 10.131], [6.169, 8.656, 5.725], [4.841, 9.188, 7.908], [3.645, 8.906, 11.792], [10.224, 3.645, 13.99], [3.032, 5.545, 5.3], [8.821, 7.913, 5.601], [7.364, 7.682, 6.269], [7.902, 3.769, 6.453], [0.452, 7.119, 10.706], [2.836, 2.329, 10.244], [0.332, 0.782, 6.344], [10.494, 8.426, 7.634], [4.073, 2.137, 9.229], [10.331, 9.633, 8.723], [9.469, 2.91, 8.45], [9.139, 5.254, 9.768], [4.723, 3.605, 9.05], [5.44, 5.548, 10.731], [5.102, 0.919, 9.654], [10.488, 4.592, 6.745], [1.016, 7.548, 5.335], [9.932, 3.836, 9.665], [3.54, 8.05, 5.963], [9.413, 3.357, 6.889], [5.329, 6.213, 12.226], [7.627, 1.302, 11.966], [0.295, 0.471, 7.947], [9.447, 2.99, 10.969], [10.304, 8.426, 6.003], [4.505, 7.605, 12.109], [1.853, 0.997, 5.908], [0.659, 8.591, 11.414], [8.338, 7.507, 10.476], [2.165, 2.551, 11.68], [8.315, 10.004, 17.757], [9.854, 8.38, 14.168], [9.912, 2.078, 6.021], [6.963, 6.157, 5.965], [6.901, 3.361, 10.451], [0.906, 4.419, 9.206], [3.625, 4.202, 6.066], [1.872, 6.428, 7.466], [2.089, 8.691, 12.139], [7.726, 8.494, 9.321], [3.755, 9.259, 10.223], [5.967, 4.425, 9.693], [9.944, 8.719, 12.512], [3.558, 1.579, 7.835], [3.666, 2.724, 5.377], [9.679, 5.616, 12.288], [5.016, 9.809, 9.384], [4.27, 10.134, 12.692], [4.324, 0.111, 5.761], [2.386, 6.914, 5.982], [5.187, 4.408, 6.434], [7.48, 7.823, 7.868], [9.505, 6.421, 10.792], [4.714, 9.126, 6.306], [2.556, 3.998, 7.29], [6.801, 6.697, 12.715], [7.92, 2.83, 11.584], [0.444, 4.637, 12.96], [8.817, 9.544, 14.678], [6.7, 4.818, 6.811], [1.29, 4.928, 7.702], [7.741, 3.76, 12.928], [8.756, 9.717, 9.111], [6.454, 5.736, 23.635], [1.203, 8.49, 21.875], [3.053, 3.247, 17.475], [1.195, 5.762, 21.684], [1.594, 7.526, 18.575], [1.642, 5.447, 13.686], [6.52, 1.732, 19.354], [4.707, 8.492, 21.863], [4.706, 0.517, 21.678], [6.454, 0.486, 23.631], [9.774, 7.099, 19.623], [2.951, 5.737, 23.629], [9.956, 9.61, 22.172], [8.202, 1.773, 23.268], [7.473, 7.183, 17.57], [8.202, 7.022, 23.265], [1.271, 0.882, 19.471], [4.238, 1.591, 17.403], [1.279, 2.232, 17.873], [4.703, 1.775, 23.262], [4.702, 3.24, 21.873], [4.687, 0.962, 19.494], [6.548, 4.532, 20.043], [9.953, 8.175, 23.7], [3.14, 0.87, 15.07], [8.153, 0.669, 19.593], [6.451, 8.177, 23.687], [4.826, 5.593, 19.578], [4.703, 7.027, 23.257], [2.986, 4.131, 15.695], [6.451, 2.927, 23.696], [8.783, 4.95, 17.789], [1.199, 3.238, 21.872], [9.95, 5.733, 23.635], [8.209, 8.487, 21.875], [10.198, 8.642, 18.36], [9.948, 4.357, 22.165], [9.95, 2.925, 23.693], [1.209, 4.799, 17.868], [9.965, 4.535, 20.014], [8.136, 5.807, 19.533], [2.95, 4.358, 22.165], [9.878, 9.836, 20.034], [2.957, 8.176, 23.686], [4.297, 10.37, 16.271], [9.957, 0.484, 23.644], [10.126, 3.392, 18.145], [2.893, 5.037, 20.094], [2.951, 2.926, 23.692], [2.956, 9.609, 22.161], [8.209, 0.511, 21.687], [4.704, 5.762, 21.68], [6.525, 7.006, 19.975], [1.202, 1.773, 23.264], [2.958, 0.485, 23.629], [7.525, 1.316, 14.804], [4.475, 4.432, 18.064], [6.668, 9.711, 20.047], [8.545, 3.038, 14.903], [6.453, 4.358, 22.167], [8.2, 3.233, 21.872], [1.2, 7.024, 23.264], [9.814, 1.864, 19.47], [1.131, 9.995, 18.05], [8.201, 5.761, 21.683], [1.076, 5.858, 19.594], [6.086, 9.785, 15.56], [3.019, 2.027, 19.669], [1.199, 0.515, 21.683], [3.184, 8.725, 16.574], [6.46, 9.61, 22.162], [6.24, 8.353, 18.603], [1.592, 1.136, 12.221], [8.003, 5.64, 13.526], [7.843, 4.919, 15.258], [4.864, 9.859, 18.216], [1.78, 6.809, 16.024], [1.195, 3.849, 11.737], [2.991, 0.854, 13.351], [3.042, 8.716, 18.488], [4.656, 5.28, 13.328], [4.412, 7.382, 18.663], [9.006, 6.983, 14.462], [3.321, 2.817, 12.851], [8.603, 6.264, 16.414], [7.819, 10.416, 16.02], [2.943, 9.894, 19.965], [3.241, 4.364, 13.939], [10.101, 7.312, 16.818], [9.183, 2.511, 16.64], [6.947, 10.098, 13.097], [0.845, 8.32, 14.681]]}, "structure_after_r2SCAN": {"cell_angstrom": [10.5, 10.5, 29.0], "elements": "O O Si O O O O Si O O O Si O O O Si O Si Si O O O O O O O Si O Si Si O O O Si O O Si O Si O Si O O O O Si O O Si O Si O O O O Si O O Si O O Si Si O O Si Si O Si Si O O O O Hf O O O O O O O O O Hf Hf O Hf Hf O O Hf O Hf O O O Hf O Hf Hf O O O O O O Hf Hf O O O Hf Hf O O Hf O Hf O O Hf O O O Hf O O O O Hf Hf O Hf O O O Hf O O O O Hf Hf O Ga O O Pr O Ga Ga O O O O Ga Ga O Ga O O Pr O", "tags": "10001001100001100100101100100110101011111001100111110011100001001111001122121112221222121112211211212121222122111212121122221221111222112111212111111111111111111111", "positions_angstrom": [[6.423, 9.116, 9.994], [10.329, 9.98, 5.525], [3.38, 1.358, 6.228], [6.757, 5.049, 8.422], [0.638, 9.554, 10.118], [6.169, 8.656, 5.725], [4.841, 9.188, 7.908], [3.736, 8.893, 11.814], [10.358, 3.658, 13.997], [3.032, 5.545, 5.3], [8.821, 7.913, 5.601], [7.364, 7.682, 6.269], [7.902, 3.769, 6.453], [0.53, 7.087, 10.643], [2.896, 2.257, 10.281], [0.332, 0.782, 6.344], [10.494, 8.426, 7.634], [4.105, 2.118, 9.227], [10.331, 9.633, 8.723], [9.469, 2.91, 8.45], [9.164, 5.243, 9.778], [4.723, 3.605, 9.05], [5.464, 5.595, 10.7], [5.162, 0.911, 9.604], [10.488, 4.592, 6.745], [1.016, 7.548, 5.335], [9.948, 3.821, 9.672], [3.54, 8.05, 5.963], [9.413, 3.357, 6.889], [5.434, 6.208, 12.22], [7.633, 1.294, 11.932], [0.295, 0.471, 7.947], [9.479, 2.971, 10.97], [10.304, 8.426, 6.003], [4.634, 7.622, 12.164], [1.853, 0.997, 5.908], [0.744, 8.544, 11.379], [8.414, 7.506, 10.458], [2.226, 2.503, 11.717], [8.575, 9.968, 17.744], [10.004, 8.316, 14.154], [9.912, 2.078, 6.021], [6.963, 6.157, 5.965], [6.918, 3.405, 10.495], [0.92, 4.404, 9.201], [3.625, 4.202, 6.066], [1.872, 6.428, 7.466], [2.175, 8.638, 12.1], [7.761, 8.479, 9.321], [3.826, 9.253, 10.247], [5.974, 4.43, 9.7], [10.05, 8.637, 12.496], [3.558, 1.579, 7.835], [3.666, 2.724, 5.377], [9.797, 5.605, 12.275], [5.064, 9.797, 9.383], [4.342, 10.125, 12.718], [4.324, 0.111, 5.761], [2.386, 6.914, 5.982], [5.187, 4.408, 6.434], [7.48, 7.823, 7.868], [9.576, 6.408, 10.788], [4.714, 9.126, 6.306], [2.556, 3.998, 7.29], [6.924, 6.633, 12.705], [7.953, 2.82, 11.599], [0.562, 4.643, 12.954], [8.937, 9.46, 14.648], [6.7, 4.818, 6.811], [1.29, 4.928, 7.702], [7.842, 3.729, 12.962], [8.76, 9.725, 9.095], [6.771, 5.69, 23.637], [1.521, 8.444, 21.876], [3.337, 3.228, 17.469], [1.513, 5.716, 21.685], [1.868, 7.469, 18.555], [1.775, 5.429, 13.689], [6.814, 1.681, 19.326], [5.025, 8.446, 21.864], [5.024, 0.471, 21.679], [6.772, 0.44, 23.632], [10.077, 7.049, 19.62], [3.269, 5.691, 23.63], [10.274, 9.564, 22.174], [8.52, 1.727, 23.269], [7.688, 7.177, 17.52], [8.52, 6.976, 23.266], [1.569, 0.84, 19.488], [4.485, 1.549, 17.39], [1.58, 2.205, 17.909], [5.021, 1.729, 23.263], [5.02, 3.194, 21.874], [4.986, 0.894, 19.498], [6.86, 4.482, 20.04], [10.271, 8.129, 23.701], [3.242, 0.806, 15.126], [8.44, 0.627, 19.592], [6.769, 8.131, 23.688], [5.131, 5.529, 19.574], [5.021, 6.981, 23.258], [3.188, 4.147, 15.703], [6.769, 2.881, 23.698], [9.067, 4.927, 17.793], [1.517, 3.192, 21.873], [10.268, 5.687, 23.637], [8.527, 8.441, 21.876], [10.495, 8.598, 18.371], [10.266, 4.311, 22.166], [10.268, 2.879, 23.694], [1.482, 4.776, 17.846], [10.282, 4.484, 20.008], [8.436, 5.761, 19.557], [3.268, 4.312, 22.166], [10.181, 9.795, 20.024], [3.274, 8.13, 23.687], [4.473, 10.32, 16.274], [10.274, 0.438, 23.645], [10.417, 3.348, 18.137], [3.199, 4.966, 20.072], [3.269, 2.88, 23.693], [3.274, 9.563, 22.162], [8.527, 0.465, 21.688], [5.022, 5.716, 21.681], [6.84, 6.961, 19.978], [1.519, 1.727, 23.265], [3.276, 0.439, 23.63], [7.754, 1.274, 14.819], [4.788, 4.388, 18.039], [6.945, 9.678, 20.046], [8.717, 3.022, 14.942], [6.771, 4.312, 22.168], [8.518, 3.188, 21.874], [1.518, 6.978, 23.265], [10.096, 1.822, 19.457], [1.455, 9.948, 18.067], [8.518, 5.715, 21.684], [1.377, 5.802, 19.597], [6.254, 9.808, 15.5], [3.325, 1.957, 19.703], [1.517, 0.469, 21.684], [3.441, 8.614, 16.564], [6.778, 9.564, 22.163], [6.504, 8.305, 18.619], [1.635, 1.104, 12.28], [8.116, 5.589, 13.557], [7.986, 4.881, 15.301], [5.133, 9.805, 18.18], [1.979, 6.764, 16.034], [1.28, 3.819, 11.735], [3.035, 0.811, 13.414], [3.316, 8.655, 18.488], [4.756, 5.247, 13.291], [4.683, 7.333, 18.721], [9.172, 6.912, 14.465], [3.389, 2.763, 12.884], [8.821, 6.227, 16.418], [8.025, 10.357, 16.022], [3.256, 9.827, 19.971], [3.36, 4.329, 13.934], [10.327, 7.281, 16.823], [9.47, 2.496, 16.622], [7.026, 10.102, 13.171], [0.999, 8.282, 14.655]]}, "notes_on_the_results": {"known_limit": "Where our DFT code holds a lanthanide's 4f shell in the core, it uses pslibrary's PAW files with an added f projector. That projector was set by agreement with VASP, so a repeat in VASP isn't wholly independent. "}, "run_times": ["melt and quench of 2 cells with the learned potential PET-MAD, 64 runs (164 atoms): 2,189 to 5,315 s each on 4 vCPUs (AMD EPYC, Intel Xeon).", "r²SCAN relaxation in our DFT code, 127 runs (164 atoms): 112 to 1,288 s each on 16 vCPUs (AMD EPYC, Intel Xeon).", "HSE06 single point in our DFT code, 4 runs (164 atoms): 423 to 804 s each on 16 vCPUs (AMD EPYC, Intel Xeon).", "r²SCAN relaxation in our DFT code (164 atoms): 599 s on 16 vCPUs (AMD EPYC)."]}